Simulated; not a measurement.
{"material": "amorphous SiO₂/largely crystalline HfO₂ with an oxide layer of 50% Lu and 50% Nb, at 3.6×10¹⁴ cations/cm²", "family": "thinner and thicker dipole layers between amorphous silica and largely crystalline hafnia", "design": {"dopant": "Lu", "codopant": "Nb", "share": 50, "cations": 4}, "added_cations_1e14_per_cm2": {"Lu": 1.81, "Nb": 1.81}, "method": "Learned potentials made this structure. NEP89 quenched the two films, and PET-MAD relaxed them, and then, with every mass set to 25 u, melted the middle of the stack at 5000 K, held it at 3200 K for 4.5 ps, cooled it to 1400 K in 9 ps and then to 100 K, and relaxed it. r²SCAN at 500 eV (PAW, Γ point, dipole correction) then relaxed it for up to 12 steps, towards 0.12 eV/Å. Atoms tagged 0 stayed where the potentials put them, and those tagged 2 moved as one body. The undoped stacks' and crystalline oxides' values were calculated beforehand in the DFT code, with the same PAW files. A threshold shift is the vacuum step of a blank, which is the same stack with a layer of HfO₂, less this stack's. The blank's layer has as many cations as this one. What HSE06 adds to the blank is taken from a blank with eight. No cell was tested for whether bonds still join the silica to the hafnia.", "check_against_measurements": "At this dose the method failed its check. With La, Al and Y, mean shifts from the blank were 0.165 V off, where predicting no shift gives 0.166, though the three came out in the measured order. From the stack with no layer, which wasn't the check's zero, they were 0.05 V off. The measured values were interpolated or scaled from other doses, and the other elements and quantities are unchecked at this one. No measured shift was compared for Lu. No measured shift was compared for Nb.", "limits": "There is no silicon channel, gate metal or fixed charge, and the layer was put at the interface by hand. The potentials have no explicit long-range electrostatics. PET-MAD's energies favour large dipoles more than r²SCAN's do, so it probably exaggerates differences between layers. The slab's free faces can set its gap. The melt's height is fixed by an assumed volume for each oxide, which the added thickness mostly repeats.", "note": "This is one small glass. Its step scatters from glass to glass by 0.6 to 1.2 V, depending on the layer, so only the mean of many is a prediction. A state's shares are as the DFT code divides it among the atoms, and another division would give other shares.", "zero_of_the_shifts": "The blank only adds HfO₂ to HfO₂, which should shift nothing, yet its vacuum step lies 0.21 ± 0.05 V from that of the stack with no layer, for an unknown cause. So the zero of these shifts is unsure by about that much, and those from the blank were mostly more negative than the measured ones. This layer's mean shift is negative from the blank and positive from the stack with no layer, so the calculation doesn't show which way it moves a threshold.", "threshold_shift_of_all_cells_V": {"mean": -0.045, "standard_error": 0.076, "cells": 127, "mean_from_the_stack_with_no_layer": 0.175}, "r2SCAN": {"vacuum_step_hafnia_less_silica_eV": -1.833, "slab_gap_eV": 3.468, "highest_filled_state_shares": {"O": 0.95, "Si": 0.0, "Hf": 0.05, "Nb": 0.0, "Lu": 0.0}, "lowest_empty_state_shares": {"O": 0.33, "Si": 0.0, "Hf": 0.08, "Nb": 0.57, "Lu": 0.01}, "threshold_shift_V": 0.917, "largest_force_left_eV_per_angstrom": 0.038, "dopants": {"Lu": {"effective_coordination_number": 4.46, "oxygen_bond_angstrom": 2.148, "share_of_its_oxygens_on_Si": 0.4, "share_of_its_oxygens_on_Hf": 0.6}, "Nb": {"effective_coordination_number": 4.39, "oxygen_bond_angstrom": 1.904, "share_of_its_oxygens_on_Si": 0.0, "share_of_its_oxygens_on_Hf": 0.9}}, "Si_O_Si_bridges": 43, "oxygens_on_one_Si": 10, "O_O_bonds": 0}, "structure_from_the_learned_potentials": {"cell_angstrom": [10.5, 10.5, 28.0], "elements": "O Si O O O O O O Si Si O O O Si O O O Si O O Si O O O Si Si O Si Si Si Si O O O O O O Si Si O Si O Si O O O O O Si Si O O O Si O O O Si O O Si O Si O O Si Si O O O O O Hf O O O Hf O O O O O O O O O Hf O Hf O O O O O O O Hf O O O O O Hf O Hf O O O Hf O Hf Hf Hf O O O Hf O Hf Hf O O O Hf Hf O Hf O Hf O O Hf O O O Hf O Hf Hf Hf O Hf O O Nb Nb Lu Lu O O O O O O O O", "tags": "110000110001111101010001101100011000100010010101110001001001010101101000212111222211222212122122111221111212222212121111211221222122111112122111111111111111", "positions_angstrom": [[6.759, 8.017, 14.588], [0.628, 1.345, 9.328], [7.84, 9.416, 5.76], [8.157, 5.403, 7.549], [1.144, 0.239, 6.006], [3.814, 4.537, 5.747], [4.836, 9.452, 10.162], [6.603, 0.956, 9.874], [5.002, 1.686, 6.282], [2.759, 5.348, 6.71], [5.724, 2.92, 5.536], [3.865, 4.264, 16.948], [3.061, 9.894, 12.028], [2.316, 0.808, 11.805], [6.225, 6.129, 12.678], [4.089, 7.42, 11.762], [7.448, 3.324, 9.057], [7.378, 6.978, 13.517], [1.737, 1.59, 8.128], [7.027, 0.756, 14.22], [8.158, 5.497, 5.921], [0.932, 2.723, 5.808], [3.029, 6.828, 6.128], [9.321, 4.866, 9.96], [8.68, 8.904, 11.403], [9.995, 9.21, 8.812], [9.868, 8.588, 10.301], [10.132, 3.9, 11.017], [6.322, 9.556, 6.326], [4.019, 7.942, 6.744], [8.679, 4.283, 8.599], [5.337, 5.79, 10.105], [9.135, 10.082, 12.382], [1.177, 5.092, 6.608], [6.14, 9.698, 7.944], [0.122, 8.522, 5.763], [5.867, 2.747, 12.614], [4.744, 5.787, 8.606], [5.435, 4.437, 5.99], [9.903, 0.354, 8.861], [4.965, 6.062, 11.67], [5.652, 0.36, 5.665], [0.051, 3.935, 6.386], [4.096, 4.665, 12.093], [9.838, 3.474, 7.781], [5.079, 3.09, 10.131], [8.956, 8.503, 7.799], [1.513, 0.601, 10.458], [6.095, 2.088, 14.105], [6.172, 2.343, 9.181], [4.578, 7.365, 8.18], [5.369, 8.294, 5.912], [9.338, 4.465, 5.432], [4.401, 9.049, 11.672], [8.583, 6.984, 5.521], [2.973, 9.179, 6.653], [0.028, 2.596, 10.132], [1.333, 9.26, 6.61], [5.412, 1.902, 7.827], [0.914, 4.59, 11.649], [9.041, 8.372, 6.178], [3.337, 2.11, 11.826], [1.845, 1.586, 6.509], [5.532, 9.472, 12.698], [5.596, 4.886, 7.553], [4.607, 3.102, 11.662], [6.277, 9.895, 9.56], [3.397, 1.702, 6.099], [7.416, 9.088, 10.363], [3.217, 5.222, 8.292], [0.969, 8.95, 8.167], [6.674, 5.241, 5.292], [6.477, 7.689, 22.282], [1.005, 4.931, 17.017], [10.433, 5.95, 22.655], [6.402, 3.144, 17.795], [7.782, 7.37, 18.54], [0.917, 10.171, 18.034], [2.375, 9.447, 22.702], [5.18, 9.438, 22.651], [2.694, 4.191, 20.878], [10.474, 4.202, 20.692], [0.626, 7.637, 16.48], [1.219, 9.957, 15.202], [2.376, 5.941, 22.696], [7.95, 0.692, 20.891], [6.476, 0.69, 22.278], [7.622, 9.443, 22.708], [8.062, 2.473, 16.996], [10.48, 0.693, 20.695], [5.282, 10.419, 16.585], [10.426, 2.454, 22.646], [2.7, 0.692, 20.887], [9.107, 3.434, 12.228], [5.23, 7.683, 20.693], [7.952, 7.696, 20.897], [2.73, 0.841, 14.81], [9.015, 4.44, 16.818], [7.592, 0.757, 17.776], [5.223, 4.188, 20.686], [2.37, 2.446, 22.697], [3.971, 2.286, 19.047], [5.088, 4.328, 18.566], [9.043, 9.026, 18.862], [8.775, 3.825, 14.093], [10.482, 7.708, 20.702], [2.698, 1.433, 16.755], [7.946, 4.198, 20.885], [3.814, 5.94, 21.169], [7.617, 2.443, 22.697], [9.064, 5.946, 21.181], [1.226, 4.195, 22.275], [9.916, 6.004, 15.921], [5.229, 0.685, 20.69], [8.67, 7.419, 16.809], [5.179, 5.934, 22.647], [4.54, 7.67, 18.464], [0.023, 4.798, 14.428], [2.36, 8.16, 15.382], [5.766, 9.737, 14.681], [5.175, 2.441, 22.644], [3.687, 9.543, 14.668], [2.171, 6.674, 14.191], [1.232, 7.696, 22.285], [1.226, 0.695, 22.28], [3.667, 7.664, 16.757], [3.815, 9.442, 21.174], [7.622, 5.939, 22.706], [9.06, 2.447, 21.172], [2.212, 3.123, 14.899], [10.432, 9.454, 22.666], [3.81, 2.442, 21.167], [1.326, 2.767, 18.401], [6.293, 8.821, 18.538], [3.748, 9.695, 18.992], [2.331, 0.883, 18.677], [9.366, 2.226, 15.175], [6.472, 4.19, 22.274], [5.812, 0.296, 18.358], [9.068, 9.446, 21.186], [2.7, 7.694, 20.89], [10.255, 4.221, 18.594], [9.08, 2.697, 18.826], [3.767, 5.924, 19.115], [10.052, 9.137, 17.23], [2.269, 3.465, 16.739], [9.892, 0.369, 14.132], [1.94, 4.787, 13.386], [8.266, 5.887, 14.391], [1.437, 1.074, 13.162], [6.933, 3.2, 14.97], [4.617, 1.55, 14.498], [9.151, 9.979, 15.939], [6.131, 6.167, 18.279], [9.145, 5.906, 19.098], [8.34, 7.616, 12.37]]}, "structure_after_r2SCAN": {"cell_angstrom": [10.5, 10.5, 28.0], "elements": "O Si O O O O O O Si Si O O O Si O O O Si O O Si O O O Si Si O Si Si Si Si O O O O O O Si Si O Si O Si O O O O O Si Si O O O Si O O O Si O O Si O Si O O Si Si O O O O O Hf O O O Hf O O O O O O O O O Hf O Hf O O O O O O O Hf O O O O O Hf O Hf O O O Hf O Hf Hf Hf O O O Hf O Hf Hf O O O Hf Hf O Hf O Hf O O Hf O O O Hf O Hf Hf Hf O Hf O O Nb Nb Lu Lu O O O O O O O O", "tags": "110000110001111101010001101100011000100010010101110001001001010101101000212111222211222212122122111221111212222212121111211221222122111112122111111111111111", "positions_angstrom": [[6.838, 7.905, 14.561], [0.643, 1.319, 9.312], [7.84, 9.416, 5.76], [8.157, 5.403, 7.549], [1.144, 0.239, 6.006], [3.814, 4.537, 5.747], [4.821, 9.481, 10.143], [6.631, 0.943, 9.867], [5.002, 1.686, 6.282], [2.759, 5.348, 6.71], [5.724, 2.92, 5.536], [3.967, 4.0, 16.807], [3.146, 9.961, 12.076], [2.318, 0.812, 11.753], [6.218, 6.07, 12.664], [4.102, 7.419, 11.727], [7.448, 3.324, 9.057], [7.42, 6.865, 13.473], [1.737, 1.59, 8.128], [7.074, 0.656, 14.185], [8.158, 5.497, 5.921], [0.932, 2.723, 5.808], [3.029, 6.828, 6.128], [9.326, 4.862, 9.953], [8.655, 8.814, 11.356], [9.995, 9.21, 8.812], [9.869, 8.547, 10.278], [10.148, 3.875, 10.97], [6.322, 9.556, 6.326], [4.019, 7.942, 6.744], [8.679, 4.283, 8.599], [5.347, 5.778, 10.097], [9.092, 9.992, 12.334], [1.177, 5.092, 6.608], [6.14, 9.698, 7.944], [0.122, 8.522, 5.763], [5.846, 2.644, 12.552], [4.744, 5.787, 8.606], [5.435, 4.437, 5.99], [9.903, 0.354, 8.861], [4.962, 6.048, 11.654], [5.652, 0.36, 5.665], [0.051, 3.935, 6.386], [4.113, 4.636, 12.062], [9.838, 3.474, 7.781], [5.068, 3.066, 10.095], [8.956, 8.503, 7.799], [1.546, 0.533, 10.406], [6.114, 1.965, 14.026], [6.187, 2.327, 9.171], [4.578, 7.365, 8.18], [5.369, 8.294, 5.912], [9.338, 4.465, 5.432], [4.434, 9.041, 11.652], [8.583, 6.984, 5.521], [2.973, 9.179, 6.653], [0.059, 2.566, 10.113], [1.333, 9.26, 6.61], [5.412, 1.902, 7.827], [0.942, 4.56, 11.568], [9.041, 8.372, 6.178], [3.274, 2.162, 11.798], [1.845, 1.586, 6.509], [5.615, 9.399, 12.644], [5.596, 4.886, 7.553], [4.602, 3.08, 11.62], [6.277, 9.888, 9.55], [3.397, 1.702, 6.099], [7.394, 9.025, 10.325], [3.217, 5.222, 8.292], [0.969, 8.95, 8.167], [6.674, 5.241, 5.292], [6.539, 7.411, 22.131], [1.089, 4.697, 16.934], [10.495, 5.673, 22.505], [6.539, 3.014, 17.654], [7.831, 7.152, 18.43], [1.023, 9.848, 17.89], [2.437, 9.169, 22.552], [5.242, 9.16, 22.501], [2.755, 3.913, 20.728], [10.536, 3.924, 20.541], [0.694, 7.422, 16.324], [1.271, 9.728, 14.992], [2.438, 5.663, 22.546], [8.011, 0.414, 20.74], [6.537, 0.412, 22.128], [7.683, 9.165, 22.558], [8.135, 2.223, 16.861], [10.542, 0.416, 20.544], [5.274, 10.238, 16.508], [10.487, 2.176, 22.495], [2.761, 0.414, 20.737], [9.119, 3.368, 12.154], [5.292, 7.406, 20.543], [8.014, 7.418, 20.747], [2.775, 0.608, 14.668], [9.089, 4.208, 16.692], [7.581, 0.557, 17.677], [5.285, 3.91, 20.535], [2.431, 2.168, 22.547], [4.074, 1.95, 18.88], [5.189, 4.127, 18.409], [9.092, 8.811, 18.756], [8.794, 3.697, 14.018], [10.544, 7.43, 20.552], [2.708, 1.179, 16.605], [8.008, 3.92, 20.735], [3.876, 5.663, 21.018], [7.678, 2.165, 22.546], [9.126, 5.668, 21.031], [1.288, 3.917, 22.125], [9.989, 5.796, 15.848], [5.291, 0.407, 20.54], [8.744, 7.233, 16.71], [5.24, 5.656, 22.497], [4.593, 7.428, 18.321], [0.069, 4.646, 14.329], [2.429, 7.949, 15.249], [5.832, 9.613, 14.627], [5.236, 2.164, 22.494], [3.766, 9.336, 14.593], [2.304, 6.496, 14.035], [1.293, 7.418, 22.135], [1.288, 0.417, 22.129], [3.723, 7.416, 16.622], [3.877, 9.164, 21.023], [7.683, 5.662, 22.556], [9.121, 2.169, 21.021], [2.245, 2.944, 14.812], [10.493, 9.176, 22.516], [3.872, 2.164, 21.017], [1.4, 2.502, 18.292], [6.34, 8.589, 18.409], [3.792, 9.407, 18.866], [2.385, 0.614, 18.527], [9.411, 2.076, 15.056], [6.533, 3.913, 22.123], [5.822, 0.075, 18.28], [9.13, 9.169, 21.035], [2.762, 7.416, 20.74], [10.316, 3.96, 18.456], [9.168, 2.418, 18.676], [3.825, 5.674, 18.97], [10.09, 8.898, 17.117], [2.35, 3.224, 16.638], [9.949, 0.237, 14.041], [1.986, 4.606, 13.3], [8.314, 5.755, 14.312], [1.404, 1.025, 13.086], [6.952, 3.09, 14.87], [4.654, 1.382, 14.417], [9.229, 9.857, 15.884], [6.196, 5.944, 18.136], [9.187, 5.646, 18.954], [8.35, 7.51, 12.306]]}, "run_times": ["melt and quench of 2 cells with the learned potential PET-MAD, 64 runs (156 atoms): 2,317 to 8,830 s each on 4 vCPUs (AMD EPYC, Intel Xeon).", "r²SCAN relaxation, 128 runs (156 atoms): 82 to 700 s each on 16 vCPUs (AMD EPYC, Intel Xeon).", "HSE06 single point, 4 runs (156 atoms): 394 to 645 s each on 16 vCPUs (AMD EPYC, Intel Xeon)."]}